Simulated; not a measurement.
{"material": "amorphous In₀.₆Sr₀.₄O₁.₃ on 4H-SiC", "family": "amorphous insulators on GaN and silicon carbide", "design": {"channel": "4H-SiC", "host": "In", "guest": "Sr", "share": 0.4, "nitrogen": 0}, "what": "one periodic stack of amorphous In₀.₆Sr₀.₄O₁.₃ and 4H-SiC(0001), with two interfaces", "formula": "In26Sr17C120H24O68Si120", "method": "Quenched from the melt with the learned potential PET-MAD, and partly relaxed in r²SCAN with the channel's inner planes held. The barriers use this stack's line-up, HSE06 edges for the channel, and dielectric-dependent PBE0 edges for the vibrating glass. The channel is two mirrored halves, whose backs are capped with hydrogen and face each other across a gap.", "check_against_measurements": {"summary": "Barriers for holes were compared with 18 photoemission values from three groups, mostly of simple oxides on GaN. A change of insulator within one group's values was 0.63 eV off, against 1.03 eV for predicting no change, but among the metal oxides alone it was hardly better than predicting no change. Barriers for electrons failed the same check (1.6 eV off, no better than no change), and oxynitrides, the interface's own dipole and the other properties are unchecked.", "properties": {"barrier for holes": {"bar": "missed, with an error in a change of 0.63 eV, where 0.5 was allowed and predicting no change gives 1.03", "least_change_taken_as_resolved": "0.65 eV"}}, "failed": {"barrier for electrons": "an error in a change of 1.63 eV, against a bar of 0.50 and 1.60 for predicting no change"}}, "known_limit": "Against 12 measured cases on GaN and SiC, ten of this method's conduction edges were within about 0.8 eV, as often high as low. MgO's was about 3 eV too low, and that of an oxide of Al and Ti 1.5 eV too high. So a change in the barrier for electrons between insulators was no better than predicting none.", "caveats": ["By our own rule, a cell is partly crystallised if its cations' strongest Bragg peak is over half a perfect crystal's. Glassy ones have 0.15 to 0.4 of it, and some lie between.", "The hybrid's gaps of these glasses can miss those of real films by about 2 eV either way. Silica's is 9.9 eV against a measured 8.9 (Afanas'ev and Stesmans, 2000), and MgO's barriers on GaN are 2.3 eV for holes and 0.1 for electrons, against a measured 1.2 and 2.8 (Supardan and colleagues, 2019)."], "quench_ps": 13.8, "partly_crystallised": false, "strongest_bragg_peak_of_the_cations": 0.222, "barriers_ev": {"electrons": -1.852, "holes": 2.222}, "r2scan_gap_at_one_k_point_ev": 0.88, "largest_force_left_ev_angstrom": 0.254, "structure_from_learned_potential": {"lattice_angstrom": [[9.228, 5.328, 0.0], [-9.228, 5.328, 0.0], [0.0, 0.0, 47.765]], "sites_fractional": [["Si", 0.9998, 0.5009, 0.5742], ["Si", 0.1658, 0.8335, 0.5738], ["Si", 0.001, 0.0025, 0.5746], ["Si", 0.1675, 0.341, 0.5736], ["Si", 0.3339, 0.6704, 0.5744], ["Si", 0.3322, 0.1694, 0.5729], ["Si", 0.5004, 0.502, 0.5735], ["Si", 0.667, 0.8339, 0.5744], ["Si", 0.5053, 0.0023, 0.5745], ["Si", 0.6669, 0.333, 0.5737], ["Si", 0.8329, 0.6671, 0.5751], ["Si", 0.8365, 0.1667, 0.5749], ["C", 0.1665, 0.668, 0.5607], ["C", 0.3347, 0.0022, 0.5614], ["C", 0.1665, 0.1701, 0.5609], ["C", 0.3351, 0.5045, 0.5605], ["C", 0.5011, 0.8348, 0.5608], ["C", 0.4997, 0.334, 0.5606], ["C", 0.6673, 0.6677, 0.5609], ["C", 0.8344, 0.9999, 0.561], ["C", 0.6698, 0.1679, 0.5608], ["C", 0.8332, 0.5009, 0.561], ["C", 0.0002, 0.8352, 0.5613], ["C", 0.9994, 0.3349, 0.5605], ["Si", 0.1665, 0.6667, 0.5213], ["Si", 0.3336, 0.0003, 0.5214], ["Si", 0.1663, 0.1671, 0.5212], ["Si", 0.3337, 0.5012, 0.5212], ["Si", 0.5002, 0.8335, 0.5214], ["Si", 0.4999, 0.3334, 0.521], ["Si", 0.6669, 0.667, 0.5214], ["Si", 0.8334, 0.9999, 0.5215], ["Si", 0.6675, 0.1668, 0.5214], ["Si", 0.8333, 0.5002, 0.5215], ["Si", 0.9996, 0.8335, 0.5216], ["Si", 0.9995, 0.3335, 0.5213], ["C", 0.1667, 0.5, 0.508], ["C", 0.3333, 0.8333, 0.508], ["C", 0.1667, 1.0, 0.508], ["C", 0.3333, 0.3333, 0.508], ["C", 0.5, 0.6667, 0.508], ["C", 0.5, 0.1667, 0.508], ["C", 0.6667, 0.5, 0.508], ["C", 0.8333, 0.8333, 0.508], ["C", 0.6667, 1.0, 0.508], ["C", 0.8333, 0.3333, 0.508], ["C", 0.0, 0.6667, 0.508], ["C", 0.0, 0.1667, 0.508], ["Si", 0.1667, 0.5, 0.4683], ["Si", 0.3333, 0.8333, 0.4683], ["Si", 0.1667, 1.0, 0.4683], ["Si", 0.3333, 0.3333, 0.4683], ["Si", 0.5, 0.6667, 0.4683], ["Si", 0.5, 0.1667, 0.4683], ["Si", 0.6667, 0.5, 0.4683], ["Si", 0.8333, 0.8333, 0.4683], ["Si", 0.6667, 1.0, 0.4683], ["Si", 0.8333, 0.3333, 0.4683], ["Si", 0.0, 0.6667, 0.4683], ["Si", 0.0, 0.1667, 0.4683], ["C", 0.1667, 0.6667, 0.4551], ["C", 0.3333, 0.0, 0.4551], ["C", 0.1667, 0.1667, 0.4551], ["C", 0.3333, 0.5, 0.4551], ["C", 0.5, 0.8333, 0.4551], ["C", 0.5, 0.3333, 0.4551], ["C", 0.6667, 0.6667, 0.4551], ["C", 0.8333, 0.0, 0.4551], ["C", 0.6667, 0.1667, 0.4551], ["C", 0.8333, 0.5, 0.4551], ["C", 0.0, 0.8333, 0.4551], ["C", 0.0, 0.3333, 0.4551], ["Si", 0.1667, 0.6667, 0.4156], ["Si", 0.3333, 0.0, 0.4156], ["Si", 0.1667, 0.1667, 0.4156], ["Si", 0.3333, 0.5, 0.4156], ["Si", 0.5, 0.8333, 0.4156], ["Si", 0.5, 0.3333, 0.4156], ["Si", 0.6667, 0.6667, 0.4156], ["Si", 0.8333, 0.0, 0.4156], ["Si", 0.6667, 0.1667, 0.4156], ["Si", 0.8333, 0.5, 0.4156], ["Si", 0.0, 0.8333, 0.4156], ["Si", 0.0, 0.3333, 0.4156], ["C", 1.0, 0.5, 0.4025], ["C", 0.1667, 0.8333, 0.4025], ["C", 0.0, 0.0, 0.4025], ["C", 0.1667, 0.3333, 0.4025], ["C", 0.3333, 0.6667, 0.4025], ["C", 0.3333, 0.1667, 0.4025], ["C", 0.5, 0.5, 0.4025], ["C", 0.6667, 0.8333, 0.4025], ["C", 0.5, 1.0, 0.4025], ["C", 0.6667, 0.3333, 0.4025], ["C", 0.8333, 0.6667, 0.4025], ["C", 0.8333, 0.1667, 0.4025], ["Si", 1.0, 0.5, 0.3629], ["Si", 0.1667, 0.8333, 0.3629], ["Si", 0.0, 0.0, 0.3629], ["Si", 0.1667, 0.3333, 0.3629], ["Si", 0.3333, 0.6667, 0.3629], ["Si", 0.3333, 0.1667, 0.3629], ["Si", 0.5, 0.5, 0.3629], ["Si", 0.6667, 0.8333, 0.3629], ["Si", 0.5, 1.0, 0.3629], ["Si", 0.6667, 0.3333, 0.3629], ["Si", 0.8333, 0.6667, 0.3629], ["Si", 0.8333, 0.1667, 0.3629], ["C", 0.1667, 0.6667, 0.3497], ["C", 0.3333, 0.0, 0.3497], ["C", 0.1667, 0.1667, 0.3497], ["C", 0.3333, 0.5, 0.3497], ["C", 0.5, 0.8333, 0.3497], ["C", 0.5, 0.3333, 0.3497], ["C", 0.6667, 0.6667, 0.3497], ["C", 0.8333, 0.0, 0.3497], ["C", 0.6667, 0.1667, 0.3497], ["C", 0.8333, 0.5, 0.3497], ["C", 0.0, 0.8333, 0.3497], ["C", 0.0, 0.3333, 0.3497], ["H", 0.1667, 0.6667, 0.3273], ["H", 0.3333, 0.0, 0.3273], ["H", 0.1667, 0.1667, 0.3273], ["H", 0.3333, 0.5, 0.3273], ["H", 0.5, 0.8333, 0.3273], ["H", 0.5, 0.3333, 0.3273], ["H", 0.6667, 0.6667, 0.3273], ["H", 0.8333, 0.0, 0.3273], ["H", 0.6667, 0.1667, 0.3273], ["H", 0.8333, 0.5, 0.3273], ["H", 0.0, 0.8333, 0.3273], ["H", 0.0, 0.3333, 0.3273], ["Si", 0.0009, 0.4998, 0.0085], ["Si", 0.1664, 0.8342, 0.9992], ["Si", 0.9978, 0.0035, 0.9984], ["Si", 0.1675, 0.332, 0.9984], ["Si", 0.336, 0.6656, 0.0004], ["Si", 0.3391, 0.1723, 0.9986], ["Si", 0.5009, 0.5013, 0.9988], ["Si", 0.6645, 0.8361, 0.9985], ["Si", 0.498, 0.999, 0.0008], ["Si", 0.6656, 0.3335, 0.9991], ["Si", 0.8333, 0.6708, 0.9974], ["Si", 0.8327, 0.1687, 0.0009], ["C", 0.168, 0.6683, 0.0136], ["C", 0.332, 0.0005, 0.0128], ["C", 0.1681, 0.1673, 0.0123], ["C", 0.3327, 0.4984, 0.0129], ["C", 0.498, 0.8337, 0.0137], ["C", 0.5036, 0.3366, 0.0132], ["C", 0.6674, 0.6687, 0.0123], ["C", 0.8329, 0.0025, 0.0132], ["C", 0.665, 0.1676, 0.0131], ["C", 0.8331, 0.5013, 0.0124], ["C", 0.0001, 0.8354, 0.0119], ["C", 0.0019, 0.3333, 0.014], ["Si", 0.1678, 0.668, 0.0536], ["Si", 0.3327, 0.0004, 0.0524], ["Si", 0.1672, 0.1667, 0.0519], ["Si", 0.3338, 0.4994, 0.0523], ["Si", 0.5002, 0.8333, 0.0527], ["Si", 0.5003, 0.3338, 0.0524], ["Si", 0.667, 0.6675, 0.0518], ["Si", 0.8331, 0.9998, 0.0523], ["Si", 0.6656, 0.1663, 0.0527], ["Si", 0.832, 0.5004, 0.0531], ["Si", 0.9998, 0.8345, 0.0518], ["Si", 0.0008, 0.3324, 0.0537], ["C", 0.1667, 0.5, 0.0658], ["C", 0.3333, 0.8333, 0.0658], ["C", 0.1667, 1.0, 0.0658], ["C", 0.3333, 0.3333, 0.0658], ["C", 0.5, 0.6667, 0.0658], ["C", 0.5, 0.1667, 0.0658], ["C", 0.6667, 0.5, 0.0658], ["C", 0.8333, 0.8333, 0.0658], ["C", 0.6667, 1.0, 0.0658], ["C", 0.8333, 0.3333, 0.0658], ["C", 0.0, 0.6667, 0.0658], ["C", 0.0, 0.1667, 0.0658], ["Si", 0.1667, 0.5, 0.1054], ["Si", 0.3333, 0.8333, 0.1054], ["Si", 0.1667, 1.0, 0.1054], ["Si", 0.3333, 0.3333, 0.1054], ["Si", 0.5, 0.6667, 0.1054], ["Si", 0.5, 0.1667, 0.1054], ["Si", 0.6667, 0.5, 0.1054], ["Si", 0.8333, 0.8333, 0.1054], ["Si", 0.6667, 1.0, 0.1054], ["Si", 0.8333, 0.3333, 0.1054], ["Si", 0.0, 0.6667, 0.1054], ["Si", 0.0, 0.1667, 0.1054], ["C", 0.1667, 0.6667, 0.1186], ["C", 0.3333, 0.0, 0.1186], ["C", 0.1667, 0.1667, 0.1186], ["C", 0.3333, 0.5, 0.1186], ["C", 0.5, 0.8333, 0.1186], ["C", 0.5, 0.3333, 0.1186], ["C", 0.6667, 0.6667, 0.1186], ["C", 0.8333, 0.0, 0.1186], ["C", 0.6667, 0.1667, 0.1186], ["C", 0.8333, 0.5, 0.1186], ["C", 0.0, 0.8333, 0.1186], ["C", 0.0, 0.3333, 0.1186], ["Si", 0.1667, 0.6667, 0.1582], ["Si", 0.3333, 0.0, 0.1582], ["Si", 0.1667, 0.1667, 0.1582], ["Si", 0.3333, 0.5, 0.1582], ["Si", 0.5, 0.8333, 0.1582], ["Si", 0.5, 0.3333, 0.1582], ["Si", 0.6667, 0.6667, 0.1582], ["Si", 0.8333, 0.0, 0.1582], ["Si", 0.6667, 0.1667, 0.1582], ["Si", 0.8333, 0.5, 0.1582], ["Si", 0.0, 0.8333, 0.1582], ["Si", 0.0, 0.3333, 0.1582], ["C", 1.0, 0.5, 0.1712], ["C", 0.1667, 0.8333, 0.1712], ["C", 0.0, 0.0, 0.1712], ["C", 0.1667, 0.3333, 0.1712], ["C", 0.3333, 0.6667, 0.1712], ["C", 0.3333, 0.1667, 0.1712], ["C", 0.5, 0.5, 0.1712], ["C", 0.6667, 0.8333, 0.1712], ["C", 0.5, 1.0, 0.1712], ["C", 0.6667, 0.3333, 0.1712], ["C", 0.8333, 0.6667, 0.1712], ["C", 0.8333, 0.1667, 0.1712], ["Si", 1.0, 0.5, 0.2109], ["Si", 0.1667, 0.8333, 0.2109], ["Si", 0.0, 0.0, 0.2109], ["Si", 0.1667, 0.3333, 0.2109], ["Si", 0.3333, 0.6667, 0.2109], ["Si", 0.3333, 0.1667, 0.2109], ["Si", 0.5, 0.5, 0.2109], ["Si", 0.6667, 0.8333, 0.2109], ["Si", 0.5, 1.0, 0.2109], ["Si", 0.6667, 0.3333, 0.2109], ["Si", 0.8333, 0.6667, 0.2109], ["Si", 0.8333, 0.1667, 0.2109], ["C", 0.1667, 0.6667, 0.2241], ["C", 0.3333, 0.0, 0.2241], ["C", 0.1667, 0.1667, 0.2241], ["C", 0.3333, 0.5, 0.2241], ["C", 0.5, 0.8333, 0.2241], ["C", 0.5, 0.3333, 0.2241], ["C", 0.6667, 0.6667, 0.2241], ["C", 0.8333, 0.0, 0.2241], ["C", 0.6667, 0.1667, 0.2241], ["C", 0.8333, 0.5, 0.2241], ["C", 0.0, 0.8333, 0.2241], ["C", 0.0, 0.3333, 0.2241], ["H", 0.1667, 0.6667, 0.2465], ["H", 0.3333, 0.0, 0.2465], ["H", 0.1667, 0.1667, 0.2465], ["H", 0.3333, 0.5, 0.2465], ["H", 0.5, 0.8333, 0.2465], ["H", 0.5, 0.3333, 0.2465], ["H", 0.6667, 0.6667, 0.2465], ["H", 0.8333, 0.0, 0.2465], ["H", 0.6667, 0.1667, 0.2465], ["H", 0.8333, 0.5, 0.2465], ["H", 0.0, 0.8333, 0.2465], ["H", 0.0, 0.3333, 0.2465], ["O", 0.3326, 0.6754, 0.6087], ["Sr", 0.7847, 0.431, 0.7482], ["O", 0.5113, 0.0048, 0.6085], ["In", 0.5125, 0.3489, 0.6332], ["O", 0.7657, 0.0962, 0.6649], ["In", 0.8258, 0.983, 0.6351], ["O", 0.845, 0.2537, 0.7715], ["O", 0.454, 0.1668, 0.6619], ["O", 0.4281, 0.162, 0.8406], ["O", 0.0073, 0.0333, 0.9058], ["O", 0.6197, 0.5089, 0.7268], ["O", 0.3385, 0.8653, 0.723], ["Sr", 0.4914, 0.6554, 0.6414], ["O", 0.0189, 0.754, 0.9035], ["O", 0.0087, 0.0152, 0.6093], ["O", 0.8807, 0.6755, 0.7675], ["Sr", 0.3541, 0.8962, 0.8173], ["In", 0.3686, 0.7372, 0.7522], ["O", 0.8696, 0.9903, 0.7937], ["O", 0.789, 0.407, 0.8298], ["O", 0.3283, 0.6628, 0.9667], ["Sr", 0.4415, 0.0955, 0.7528], ["O", 0.069, 0.3027, 0.714], ["O", 0.7679, 0.9741, 0.7249], ["O", 0.3467, 0.2504, 0.7228], ["Sr", 0.1551, 0.257, 0.8738], ["O", 0.0442, 0.3434, 0.9085], ["O", 0.3262, 0.7142, 0.8493], ["In", 0.3504, 0.8308, 0.9407], ["O", 0.548, 0.3233, 0.778], ["O", 0.6468, 0.5688, 0.8287], ["O", 0.3632, 0.5539, 0.7335], ["O", 0.6595, 0.3277, 0.6078], ["Sr", 0.1109, 0.411, 0.7601], ["In", 0.0883, 0.7843, 0.7531], ["Sr", 0.8261, 0.3304, 0.6412], ["O", 0.6726, 0.3361, 0.9645], ["O", 0.4918, 0.4954, 0.9651], ["Sr", 0.5353, 0.0039, 0.688], ["O", 0.6703, 0.4682, 0.6634], ["In", 0.1645, 0.6584, 0.6342], ["Sr", 0.9838, 0.5844, 0.9378], ["O", 0.832, 0.6677, 0.6086], ["O", 0.6563, 0.8449, 0.9657], ["O", 0.2273, 0.6599, 0.915], ["O", 0.0014, 0.5023, 0.6083], ["Sr", 0.2092, 0.0506, 0.6906], ["O", 0.5769, 0.5615, 0.9095], ["In", 0.6641, 0.1545, 0.941], ["Sr", 0.3067, 0.4933, 0.9294], ["In", 0.1532, 0.7045, 0.6963], ["O", 0.2582, 0.6005, 0.6724], ["O", 0.0639, 0.3527, 0.832], ["Sr", 0.7694, 0.8018, 0.929], ["Sr", 0.8971, 0.6692, 0.8171], ["O", 0.3434, 0.251, 0.907], ["O", 0.2543, 0.6463, 0.7891], ["In", 0.8458, 0.671, 0.6505], ["O", 0.9907, 0.6048, 0.6632], ["O", 0.1716, 0.3581, 0.6074], ["O", 0.9891, 0.0075, 0.9644], ["O", 0.1705, 0.8201, 0.9651], ["In", 0.5717, 0.3553, 0.8205], ["O", 0.7645, 0.7993, 0.6646], ["O", 0.0447, 0.8272, 0.7119], ["O", 0.0323, 0.0893, 0.6652], ["O", 0.665, 0.8323, 0.6086], ["O", 0.3265, 0.172, 0.609], ["In", 0.5735, 0.5931, 0.8671], ["O", 0.8414, 0.1957, 0.9674], ["In", 0.207, 0.7554, 0.8789], ["Sr", 0.1796, 0.0135, 0.9339], ["O", 0.7587, 0.0774, 0.9147], ["In", 0.2655, 0.4361, 0.6952], ["In", 0.9697, 0.1651, 0.9356], ["O", 0.1493, 0.3257, 0.9649], ["In", 0.4398, 0.4188, 0.755], ["O", 0.6261, 0.2206, 0.7161], ["In", 0.7463, 0.0273, 0.7655], ["In", 0.4407, 0.1582, 0.8835], ["In", 0.5414, 0.3389, 0.6971], ["In", 0.908, 0.1243, 0.6961], ["O", 0.7289, 0.0988, 0.8395], ["O", 0.0263, 0.0427, 0.8448], ["O", 0.2175, 0.9494, 0.78], ["Sr", 0.7899, 0.7566, 0.7193], ["O", 0.3539, 0.9571, 0.9039], ["O", 0.4978, 0.4976, 0.6077], ["O", 0.3651, 0.4576, 0.8539], ["O", 0.2881, 0.3734, 0.7871], ["O", 0.8434, 0.1617, 0.6089], ["Sr", 0.8258, 0.2667, 0.8798], ["In", 0.525, 0.371, 0.9354], ["In", 0.806, 0.96, 0.8357], ["O", 0.5269, 0.9296, 0.7733], ["O", 0.4962, 0.0016, 0.9659], ["In", 0.1665, 0.2101, 0.6328], ["O", 0.1153, 0.8213, 0.8471], ["O", 0.3588, 0.1834, 0.9652], ["In", 0.3486, 0.0025, 0.6299], ["O", 0.2755, 0.8616, 0.6632], ["O", 0.7639, 0.8046, 0.8663], ["O", 0.6303, 0.2774, 0.9086], ["O", 0.0865, 0.5983, 0.7357], ["In", 0.2762, 0.5297, 0.8235], ["Sr", 0.1489, 0.1148, 0.8015], ["In", 0.8635, 0.2774, 0.8144], ["O", 0.8387, 0.6638, 0.964], ["O", 0.341, 0.3587, 0.6619], ["O", 0.1695, 0.8334, 0.6084], ["In", 0.9947, 0.8849, 0.8744]]}, "structure_after_r2scan": {"lattice_angstrom": [[9.228, 5.328, 0.0], [-9.228, 5.328, 0.0], [0.0, 0.0, 47.765]], "sites_fractional": [["Si", 0.9988, 0.4986, 0.574], ["Si", 0.1644, 0.8301, 0.5735], ["Si", 0.0016, 0.0004, 0.5739], ["Si", 0.1671, 0.339, 0.5737], ["Si", 0.334, 0.6683, 0.5741], ["Si", 0.3323, 0.1674, 0.5725], ["Si", 0.5005, 0.4991, 0.5732], ["Si", 0.6665, 0.8315, 0.5742], ["Si", 0.5056, 0.0005, 0.5743], ["Si", 0.6677, 0.3314, 0.5734], ["Si", 0.8327, 0.6656, 0.5742], ["Si", 0.8364, 0.1636, 0.5746], ["C", 0.1662, 0.6655, 0.5608], ["C", 0.3341, 0.9997, 0.5616], ["C", 0.167, 0.169, 0.5609], ["C", 0.3351, 0.5023, 0.5606], ["C", 0.501, 0.8332, 0.5608], ["C", 0.5, 0.3317, 0.5605], ["C", 0.6666, 0.6656, 0.5607], ["C", 0.8342, 0.9974, 0.5608], ["C", 0.67, 0.1661, 0.5608], ["C", 0.8331, 0.4995, 0.5608], ["C", 0.0003, 0.8334, 0.561], ["C", 0.9992, 0.333, 0.5606], ["Si", 0.1664, 0.6661, 0.5212], ["Si", 0.3336, 0.9999, 0.5213], ["Si", 0.1664, 0.1671, 0.5211], ["Si", 0.3337, 0.5008, 0.5211], ["Si", 0.5003, 0.8332, 0.5213], ["Si", 0.5, 0.333, 0.5209], ["Si", 0.6666, 0.6666, 0.5212], ["Si", 0.8333, 0.9993, 0.5213], ["Si", 0.6677, 0.1664, 0.5213], ["Si", 0.8333, 0.4998, 0.5213], ["Si", 0.9997, 0.8332, 0.5213], ["Si", 0.9994, 0.3332, 0.5213], ["C", 0.1667, 0.5, 0.508], ["C", 0.3333, 0.8333, 0.508], ["C", 0.1667, 1.0, 0.508], ["C", 0.3333, 0.3333, 0.508], ["C", 0.5, 0.6667, 0.508], ["C", 0.5, 0.1667, 0.508], ["C", 0.6667, 0.5, 0.508], ["C", 0.8333, 0.8333, 0.508], ["C", 0.6667, 1.0, 0.508], ["C", 0.8333, 0.3333, 0.508], ["C", 0.0, 0.6667, 0.508], ["C", 0.0, 0.1667, 0.508], ["Si", 0.1667, 0.5, 0.4683], ["Si", 0.3333, 0.8333, 0.4683], ["Si", 0.1667, 1.0, 0.4683], ["Si", 0.3333, 0.3333, 0.4683], ["Si", 0.5, 0.6667, 0.4683], ["Si", 0.5, 0.1667, 0.4683], ["Si", 0.6667, 0.5, 0.4683], ["Si", 0.8333, 0.8333, 0.4683], ["Si", 0.6667, 1.0, 0.4683], ["Si", 0.8333, 0.3333, 0.4683], ["Si", 0.0, 0.6667, 0.4683], ["Si", 0.0, 0.1667, 0.4683], ["C", 0.1667, 0.6667, 0.4551], ["C", 0.3333, 0.0, 0.4551], ["C", 0.1667, 0.1667, 0.4551], ["C", 0.3333, 0.5, 0.4551], ["C", 0.5, 0.8333, 0.4551], ["C", 0.5, 0.3333, 0.4551], ["C", 0.6667, 0.6667, 0.4551], ["C", 0.8333, 0.0, 0.4551], ["C", 0.6667, 0.1667, 0.4551], ["C", 0.8333, 0.5, 0.4551], ["C", 0.0, 0.8333, 0.4551], ["C", 0.0, 0.3333, 0.4551], ["Si", 0.1667, 0.6667, 0.4156], ["Si", 0.3333, 0.0, 0.4156], ["Si", 0.1667, 0.1667, 0.4156], ["Si", 0.3333, 0.5, 0.4156], ["Si", 0.5, 0.8333, 0.4156], ["Si", 0.5, 0.3333, 0.4156], ["Si", 0.6667, 0.6667, 0.4156], ["Si", 0.8333, 0.0, 0.4156], ["Si", 0.6667, 0.1667, 0.4156], ["Si", 0.8333, 0.5, 0.4156], ["Si", 0.0, 0.8333, 0.4156], ["Si", 0.0, 0.3333, 0.4156], ["C", 1.0, 0.5, 0.4025], ["C", 0.1667, 0.8333, 0.4025], ["C", 0.0, 0.0, 0.4025], ["C", 0.1667, 0.3333, 0.4025], ["C", 0.3333, 0.6667, 0.4025], ["C", 0.3333, 0.1667, 0.4025], ["C", 0.5, 0.5, 0.4025], ["C", 0.6667, 0.8333, 0.4025], ["C", 0.5, 1.0, 0.4025], ["C", 0.6667, 0.3333, 0.4025], ["C", 0.8333, 0.6667, 0.4025], ["C", 0.8333, 0.1667, 0.4025], ["Si", 1.0, 0.5, 0.3629], ["Si", 0.1667, 0.8333, 0.3629], ["Si", 0.0, 0.0, 0.3629], ["Si", 0.1667, 0.3333, 0.3629], ["Si", 0.3333, 0.6667, 0.3629], ["Si", 0.3333, 0.1667, 0.3629], ["Si", 0.5, 0.5, 0.3629], ["Si", 0.6667, 0.8333, 0.3629], ["Si", 0.5, 1.0, 0.3629], ["Si", 0.6667, 0.3333, 0.3629], ["Si", 0.8333, 0.6667, 0.3629], ["Si", 0.8333, 0.1667, 0.3629], ["C", 0.1667, 0.6667, 0.3497], ["C", 0.3333, 0.0, 0.3497], ["C", 0.1667, 0.1667, 0.3497], ["C", 0.3333, 0.5, 0.3497], ["C", 0.5, 0.8333, 0.3497], ["C", 0.5, 0.3333, 0.3497], ["C", 0.6667, 0.6667, 0.3497], ["C", 0.8333, 0.0, 0.3497], ["C", 0.6667, 0.1667, 0.3497], ["C", 0.8333, 0.5, 0.3497], ["C", 0.0, 0.8333, 0.3497], ["C", 0.0, 0.3333, 0.3497], ["H", 0.1667, 0.6667, 0.3273], ["H", 0.3333, 0.0, 0.3273], ["H", 0.1667, 0.1667, 0.3273], ["H", 0.3333, 0.5, 0.3273], ["H", 0.5, 0.8333, 0.3273], ["H", 0.5, 0.3333, 0.3273], ["H", 0.6667, 0.6667, 0.3273], ["H", 0.8333, 0.0, 0.3273], ["H", 0.6667, 0.1667, 0.3273], ["H", 0.8333, 0.5, 0.3273], ["H", 0.0, 0.8333, 0.3273], ["H", 0.0, 0.3333, 0.3273], ["Si", 0.9995, 0.4989, 0.0087], ["Si", 0.1637, 0.8337, 0.9993], ["Si", 0.9954, 0.0023, 0.9987], ["Si", 0.1657, 0.3317, 0.9981], ["Si", 0.3335, 0.6648, 0.0], ["Si", 0.3375, 0.1717, 0.9986], ["Si", 0.4988, 0.5015, 0.9987], ["Si", 0.6627, 0.8356, 0.9987], ["Si", 0.4956, 0.9973, 0.0007], ["Si", 0.6641, 0.3328, 0.9993], ["Si", 0.8321, 0.6692, 0.998], ["Si", 0.8306, 0.168, 0.0012], ["C", 0.1664, 0.6678, 0.0133], ["C", 0.3305, 0.0002, 0.0126], ["C", 0.1667, 0.1668, 0.0119], ["C", 0.331, 0.4982, 0.0126], ["C", 0.4962, 0.8326, 0.0135], ["C", 0.5018, 0.3366, 0.0129], ["C", 0.666, 0.6681, 0.0121], ["C", 0.8311, 0.002, 0.0132], ["C", 0.6628, 0.1663, 0.013], ["C", 0.8316, 0.5001, 0.0125], ["C", 0.9982, 0.8349, 0.012], ["C", 0.0005, 0.3325, 0.0139], ["Si", 0.1675, 0.6676, 0.0536], ["Si", 0.3323, 0.0003, 0.0523], ["Si", 0.1672, 0.1667, 0.0518], ["Si", 0.3334, 0.4993, 0.0521], ["Si", 0.4997, 0.8329, 0.0526], ["Si", 0.5001, 0.3337, 0.0523], ["Si", 0.6667, 0.6674, 0.0518], ["Si", 0.8326, 0.9997, 0.0524], ["Si", 0.665, 0.1658, 0.0526], ["Si", 0.832, 0.5, 0.0533], ["Si", 0.9996, 0.8345, 0.0519], ["Si", 0.0008, 0.3324, 0.0537], ["C", 0.1667, 0.5, 0.0658], ["C", 0.3333, 0.8333, 0.0658], ["C", 0.1667, 1.0, 0.0658], ["C", 0.3333, 0.3333, 0.0658], ["C", 0.5, 0.6667, 0.0658], ["C", 0.5, 0.1667, 0.0658], ["C", 0.6667, 0.5, 0.0658], ["C", 0.8333, 0.8333, 0.0658], ["C", 0.6667, 1.0, 0.0658], ["C", 0.8333, 0.3333, 0.0658], ["C", 0.0, 0.6667, 0.0658], ["C", 0.0, 0.1667, 0.0658], ["Si", 0.1667, 0.5, 0.1054], ["Si", 0.3333, 0.8333, 0.1054], ["Si", 0.1667, 1.0, 0.1054], ["Si", 0.3333, 0.3333, 0.1054], ["Si", 0.5, 0.6667, 0.1054], ["Si", 0.5, 0.1667, 0.1054], ["Si", 0.6667, 0.5, 0.1054], ["Si", 0.8333, 0.8333, 0.1054], ["Si", 0.6667, 1.0, 0.1054], ["Si", 0.8333, 0.3333, 0.1054], ["Si", 0.0, 0.6667, 0.1054], ["Si", 0.0, 0.1667, 0.1054], ["C", 0.1667, 0.6667, 0.1186], ["C", 0.3333, 0.0, 0.1186], ["C", 0.1667, 0.1667, 0.1186], ["C", 0.3333, 0.5, 0.1186], ["C", 0.5, 0.8333, 0.1186], ["C", 0.5, 0.3333, 0.1186], ["C", 0.6667, 0.6667, 0.1186], ["C", 0.8333, 0.0, 0.1186], ["C", 0.6667, 0.1667, 0.1186], ["C", 0.8333, 0.5, 0.1186], ["C", 0.0, 0.8333, 0.1186], ["C", 0.0, 0.3333, 0.1186], ["Si", 0.1667, 0.6667, 0.1582], ["Si", 0.3333, 0.0, 0.1582], ["Si", 0.1667, 0.1667, 0.1582], ["Si", 0.3333, 0.5, 0.1582], ["Si", 0.5, 0.8333, 0.1582], ["Si", 0.5, 0.3333, 0.1582], ["Si", 0.6667, 0.6667, 0.1582], ["Si", 0.8333, 0.0, 0.1582], ["Si", 0.6667, 0.1667, 0.1582], ["Si", 0.8333, 0.5, 0.1582], ["Si", 0.0, 0.8333, 0.1582], ["Si", 0.0, 0.3333, 0.1582], ["C", 1.0, 0.5, 0.1712], ["C", 0.1667, 0.8333, 0.1712], ["C", 0.0, 0.0, 0.1712], ["C", 0.1667, 0.3333, 0.1712], ["C", 0.3333, 0.6667, 0.1712], ["C", 0.3333, 0.1667, 0.1712], ["C", 0.5, 0.5, 0.1712], ["C", 0.6667, 0.8333, 0.1712], ["C", 0.5, 1.0, 0.1712], ["C", 0.6667, 0.3333, 0.1712], ["C", 0.8333, 0.6667, 0.1712], ["C", 0.8333, 0.1667, 0.1712], ["Si", 1.0, 0.5, 0.2109], ["Si", 0.1667, 0.8333, 0.2109], ["Si", 0.0, 0.0, 0.2109], ["Si", 0.1667, 0.3333, 0.2109], ["Si", 0.3333, 0.6667, 0.2109], ["Si", 0.3333, 0.1667, 0.2109], ["Si", 0.5, 0.5, 0.2109], ["Si", 0.6667, 0.8333, 0.2109], ["Si", 0.5, 1.0, 0.2109], ["Si", 0.6667, 0.3333, 0.2109], ["Si", 0.8333, 0.6667, 0.2109], ["Si", 0.8333, 0.1667, 0.2109], ["C", 0.1667, 0.6667, 0.2241], ["C", 0.3333, 0.0, 0.2241], ["C", 0.1667, 0.1667, 0.2241], ["C", 0.3333, 0.5, 0.2241], ["C", 0.5, 0.8333, 0.2241], ["C", 0.5, 0.3333, 0.2241], ["C", 0.6667, 0.6667, 0.2241], ["C", 0.8333, 0.0, 0.2241], ["C", 0.6667, 0.1667, 0.2241], ["C", 0.8333, 0.5, 0.2241], ["C", 0.0, 0.8333, 0.2241], ["C", 0.0, 0.3333, 0.2241], ["H", 0.1667, 0.6667, 0.2465], ["H", 0.3333, 0.0, 0.2465], ["H", 0.1667, 0.1667, 0.2465], ["H", 0.3333, 0.5, 0.2465], ["H", 0.5, 0.8333, 0.2465], ["H", 0.5, 0.3333, 0.2465], ["H", 0.6667, 0.6667, 0.2465], ["H", 0.8333, 0.0, 0.2465], ["H", 0.6667, 0.1667, 0.2465], ["H", 0.8333, 0.5, 0.2465], ["H", 0.0, 0.8333, 0.2465], ["H", 0.0, 0.3333, 0.2465], ["O", 0.3339, 0.673, 0.6086], ["Sr", 0.8141, 0.4011, 0.7461], ["O", 0.5119, 0.0028, 0.6086], ["In", 0.5138, 0.342, 0.6329], ["O", 0.778, 0.0831, 0.6646], ["In", 0.8318, 0.9712, 0.634], ["O", 0.8718, 0.2271, 0.7729], ["O", 0.4567, 0.1562, 0.661], ["O", 0.4099, 0.1426, 0.8406], ["O", 0.0012, 0.0392, 0.9063], ["O", 0.6453, 0.4833, 0.7273], ["O", 0.3768, 0.8439, 0.7197], ["Sr", 0.4913, 0.6463, 0.6405], ["O", 0.0053, 0.7597, 0.9042], ["O", 0.0127, 0.012, 0.6087], ["O", 0.9047, 0.6186, 0.7737], ["Sr", 0.4271, 0.9228, 0.8158], ["In", 0.3826, 0.7092, 0.7512], ["O", 0.8653, 0.9218, 0.7932], ["O", 0.7658, 0.3852, 0.8338], ["O", 0.3227, 0.6615, 0.9662], ["Sr", 0.4635, 0.066, 0.7491], ["O", 0.0828, 0.2894, 0.7153], ["O", 0.8121, 0.9578, 0.7257], ["O", 0.374, 0.2161, 0.7216], ["Sr", 0.1455, 0.2647, 0.875], ["O", 0.0263, 0.344, 0.9092], ["O", 0.312, 0.748, 0.8492], ["In", 0.3404, 0.8293, 0.9408], ["O", 0.5834, 0.2899, 0.7766], ["O", 0.5977, 0.5271, 0.8287], ["O", 0.3857, 0.5249, 0.7336], ["O", 0.6634, 0.3262, 0.6076], ["Sr", 0.145, 0.3788, 0.7647], ["In", 0.1023, 0.7513, 0.7578], ["Sr", 0.827, 0.3171, 0.6405], ["O", 0.671, 0.3351, 0.9644], ["O", 0.4884, 0.497, 0.9648], ["Sr", 0.5392, 0.9868, 0.6822], ["O", 0.6786, 0.4552, 0.6627], ["In", 0.1649, 0.6513, 0.6338], ["Sr", 0.9767, 0.5789, 0.937], ["O", 0.8302, 0.6697, 0.6078], ["O", 0.6535, 0.8441, 0.9657], ["O", 0.2182, 0.6648, 0.9134], ["O", 0.9974, 0.4993, 0.6084], ["Sr", 0.2103, 0.0302, 0.6909], ["O", 0.5878, 0.5571, 0.9101], ["In", 0.659, 0.1518, 0.9416], ["Sr", 0.3037, 0.4978, 0.9285], ["In", 0.1732, 0.6961, 0.6974], ["O", 0.2649, 0.5905, 0.6723], ["O", 0.0548, 0.3672, 0.8333], ["Sr", 0.7705, 0.7937, 0.9319], ["Sr", 0.8598, 0.6528, 0.82], ["O", 0.3384, 0.2565, 0.9064], ["O", 0.2905, 0.6192, 0.7902], ["In", 0.8523, 0.6554, 0.6485], ["O", 0.9979, 0.5974, 0.6648], ["O", 0.1698, 0.3547, 0.6077], ["O", 0.9835, 0.0044, 0.9646], ["O", 0.1647, 0.8204, 0.9649], ["In", 0.5538, 0.3268, 0.8174], ["O", 0.7755, 0.7861, 0.664], ["O", 0.064, 0.805, 0.7167], ["O", 0.044, 0.0802, 0.6652], ["O", 0.6629, 0.8278, 0.6085], ["O", 0.3275, 0.1685, 0.6089], ["In", 0.5661, 0.5775, 0.8684], ["O", 0.8374, 0.1954, 0.9675], ["In", 0.1888, 0.7727, 0.8793], ["Sr", 0.1734, 0.0163, 0.9345], ["O", 0.7479, 0.0704, 0.9148], ["In", 0.2735, 0.4281, 0.6953], ["In", 0.9617, 0.1651, 0.9364], ["O", 0.1476, 0.3251, 0.9642], ["In", 0.4594, 0.3795, 0.7534], ["O", 0.6555, 0.1996, 0.7126], ["In", 0.7718, 0.0, 0.7654], ["In", 0.4322, 0.1592, 0.8838], ["In", 0.5637, 0.3172, 0.6961], ["In", 0.9199, 0.1157, 0.696], ["O", 0.7109, 0.081, 0.8334], ["O", 0.014, 0.0595, 0.8458], ["O", 0.255, 0.9237, 0.7801], ["Sr", 0.8025, 0.7327, 0.715], ["O", 0.3415, 0.9608, 0.9041], ["O", 0.4978, 0.4909, 0.6075], ["O", 0.3482, 0.4976, 0.8642], ["O", 0.3068, 0.3011, 0.7849], ["O", 0.8436, 0.1543, 0.6086], ["Sr", 0.8101, 0.251, 0.8791], ["In", 0.5203, 0.3668, 0.9367], ["In", 0.8017, 0.9522, 0.8324], ["O", 0.5513, 0.9034, 0.7713], ["O", 0.4911, 0.9982, 0.9656], ["In", 0.1694, 0.2062, 0.6323], ["O", 0.0849, 0.828, 0.8466], ["O", 0.3575, 0.1831, 0.9648], ["In", 0.3435, 0.9947, 0.6287], ["O", 0.2738, 0.8537, 0.6627], ["O", 0.7551, 0.7854, 0.8607], ["O", 0.6214, 0.2701, 0.9082], ["O", 0.1357, 0.5897, 0.7381], ["In", 0.261, 0.5537, 0.8314], ["Sr", 0.1672, 0.0583, 0.8078], ["In", 0.8561, 0.2816, 0.8136], ["O", 0.837, 0.659, 0.9645], ["O", 0.3451, 0.3552, 0.6611], ["O", 0.1652, 0.8261, 0.6084], ["In", 0.977, 0.8919, 0.8751]]}, "definitions": "The barrier for holes is the channel's valence edge less the insulator's, and that for electrons is the insulator's conduction edge less the channel's. By our own rule, the glass's valence edge passes over one filled level for every 20 anions, which in oxides usually puts it 0.2 to 0.7 eV under the highest, and with nitrogen can put it further. Its conduction edge passes over up to as many empty levels that are spread over fewer than ten atoms.", "run_times": ["r²SCAN and HSE06 on the channel's crystal (8 atoms): 8 s on 16 vCPUs (Intel Xeon).", "melt, quench and vibrations of the glass with PET-MAD, 6 runs (115 atoms): 1,625 to 1,977 s each on 4 vCPUs (AMD EPYC).", "r²SCAN relaxation of the glass in the DFT code, 6 runs (115 atoms): 126 to 589 s each on 16 vCPUs (AMD EPYC, Intel Xeon).", "levels of the glass in the DFT code, once with HSE06 and twice with dielectric-dependent PBE0, 6 runs (115 atoms): 417 to 945 s each on 16 vCPUs (AMD EPYC, Intel Xeon).", "melt and quench of the insulator on the channel with PET-MAD, 10 runs (279 atoms): 686 to 2,121 s each on 16 vCPUs (AMD EPYC, Intel Xeon).", "r²SCAN relaxation of the stack in the DFT code, 10 runs (375 atoms): 312 to 957 s each on 16 vCPUs (AMD EPYC, Intel Xeon)."]}